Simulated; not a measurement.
{"formula": "AuScSnSeS2", "space_group": "Cmcm", "property": "Bader charges", "method": {"name": "r²SCAN, with Bader's analysis of the density", "program": "our DFT code", "known_error": "In our tests on over 100 crystals, our DFT code's and VASP's mean charges of an element differed by 0.01 e in the median, and by about 0.3 e at most, in perchlorates, where our DFT code's match a calculation with all the electrons."}, "notes": ["A Bader charge is not an oxidation state: in a salt it's usually smaller, and in an alloy it also counts how the atoms share the space.", "Our own script averages the atoms' charges, and gives any maximum of the density on a bond between two like atoms of a non-metal or metalloid to those atoms.", "The values leave out spin–orbit coupling."], "caution": "The crystal's structure or ground state is in some doubt; see the notes after the results.", "structure": {"cell": {"a": 3.881, "b": 14.082, "c": 10.241}, "sites": [["Au", "4c", 0, 0.3474, 0.25], ["Sc", "4a", 0, 0, 0], ["Sn", "4c", 0, 0.6922, 0.25], ["Se", "4c", 0, 0.0521, 0.25], ["S", "8f", 0, 0.3757, 0.0234]], "relaxed_in": "r²SCAN", "starting_structure": "a calculated one from the Open Quantum Materials Database"}, "values": {"mean_charges_e": {"Au": -0.01, "Sc": 1.87, "Sn": 1.09, "Se": -0.99, "S": -0.98}, "mean_basin_volumes_Å3": {"Au": 24.4, "Sc": 10.5, "Sn": 21.9, "Se": 28.2, "S": 27.5}}, "ground_state": {"method": "r²SCAN", "program": "our DFT code", "energy_above_hull_meV_per_atom": 82, "magnetic_order": "none"}, "notes_on_the_results": {"notes": ["The remaining notes are on the crystal's structure and ground state.", "In r²SCAN, a gap as narrow as this crystal's is often half the real one, or less."]}, "run_times": {"this_property": ["Our DFT code, r²SCAN single point with Bader charges (12 atoms, 144 k-points): 25 s on 4 vCPUs (AMD EPYC)."]}}